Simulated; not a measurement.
{"compound": "Hf2(thd)2(OiPr)6", "formula": "C40H80Hf2O10", "g_per_mol": 1078.1, "ligands_with_charges_guessed_from_their_bond_lengths": {"thd": "CC(C)(C)C(=O)C=C([O-])C(C)(C)C, bound by 2 O", "OiPr": "CC(C)[O-], bound 4 by 1 O, 2 by 1 O to 2 metal atoms"}, "crystal": "The start is a measured structure (at 203 K, Kirsty A. Fleeting et al., 1999, doi:10.1021/ic980690w; COD 4321860). Some of its sites were disordered, and only one of each was kept. As it's used here, it's in P-1 and is made of molecules, with 1 C40H80Hf2O10 in a primitive cell.", "method": "Plane-wave PAW DFT in VASP 6.6.1, at 520 eV, without spin–orbit coupling. rev-vdW-DF2 relaxed the crystal, with its cell and in its starting symmetry unless a mode at Γ proved clearly unstable, and the free molecule. r²SCAN-D4, r²SCAN+rVV10 and, in all but the dearest crystals, PBE0-D4 are single points on those structures. The compound is taken to stay this crystal and to evaporate whole: melting, other crystal forms, the loss of a ligand and decomposition weren't calculated, so a value doesn't show that it can be sublimed. Each molecule is in a cube that keeps it over 9 Å from its images, with a dipole correction. The crystal's k-mesh is 2×2×2 for its energies, in a primitive cell of 10.3×11.1×11.8 Å, and repeats over at least 10.5 Å for its relaxation. PBE0's exact exchange is cut off at 7 Å in both phases. No other size of molecule was tried in the vapour. Every method shares rev-vdW-DF2's harmonic vibrations. The crystal has no thermal expansion or disorder, which overstates the entropy of sublimation and the pressure. The gas is ideal, with one conformer and any mirror image. Above its melting point the real pressure is the liquid's, which is lower. The vibrations come from finite differences, of 0.007 Å in the gas and 0.015 Å in the crystal, in a cell of 132 atoms at one k-point, with Phonopy and no dipole–dipole correction. Imaginary modes count as real, and none as under 8 cm⁻¹. By our own approximation, each group that can turn has a weak further spring, so that its entropy tends to a free rotor's and doesn't grow without limit.", "known_errors": ["In a check against measurements, rev-vdW-DF2 met our marks for enthalpies and temperatures, but missed our mark for changes between like compounds. They're mostly halides, carbonyls, cyclopentadienyls and β-diketonates, with no amide or alkoxide. Some vibrations, single points and gases' shapes were redone after its first scores.", "On 69 measured crystals the enthalpy's mean error was 13% in rev-vdW-DF2, 13% in r²SCAN-D4, 19% in r²SCAN+rVV10 and 11% in PBE0-D4, with biases of +8%, +3%, +17% and +3%. Part of that is the measurements', as two of one compound differ by 13% on average, in the 39 that have several. In rev-vdW-DF2 the change between 92 like pairs was off by 14 kJ/mol (81% of its mean size), with the right sign in 40 of the 53 changes of 10 kJ/mol or more.", "On 29, the kelvins at which a measured pressure is reached were off by 8%, 12%, 8% and 12%, in that order of methods, and the pressures by a mean 1.0, 1.6, 1.0 and 1.7 powers of ten. For the 16 metal-organics, hypothetical packings included, log10 of the calculated pressure over the measured one averaged +1.2, +1.9, +0.1 and +2.4, and 9 M(acac)3's entropies of sublimation were 12 to 20% too high, which r²SCAN+rVV10's high enthalpies offset.", "Hypothetical packings were off by 24% in 25 enthalpies and 15% in 6 temperatures, in rev-vdW-DF2. The worst temperature, ZrBr4's, was off by -44%.", "A second DFT program, our DFT code, repeated 44 early crystals' static energies on the same structures. It differed by a mean 1.5% in r²SCAN+rVV10, but was always lower in rev-vdW-DF2: by 4 to 7% for compounds with carbon, and by up to 18% for halides.", "In small crystals, 680 eV (six tested) or finer grids (five) moved the static energies by 0.6% at most. Another 3 Å on the least vacuum and the mesh's least repeat (eleven) moved them by up to 0.3%, or 2% in SbI3. A larger cell for the vibrations moved six crystals' entropies by up to 1.6%, and their lowest optical modes by up to 7%, but in 39 whose first cell had forces of over 0.04 eV/Å it moved the entropy by up to 6%, and in 17 of those a low mode by 10 to 58%. ", "For a random 30 early molecules of over 35 atoms, a longer search of the gas's shapes, from another seed, gained at most 0.6 kJ/mol (0.3% of the static energy). "], "spin": {"net_unpaired_electrons": "0", "about": "No other spin of the crystal's own molecule was calculated. The monomer's spin was chosen separately."}, "sublimation": [{"change": "Hf2(thd)2(OiPr)6, crystal → Hf2(thd)2(OiPr)6, gas", "static_energy_kJ_per_mol": {"rev-vdW-DF2": 198.4, "r²SCAN-D4": 167.5, "r²SCAN+rVV10": 204.7, "PBE0-D4": 155.4, "range": "49.3 kJ/mol, 27% of their mean size"}, "enthalpy_at_298_K_kJ_per_mol": {"rev-vdW-DF2": 196.7, "r²SCAN-D4": 165.8, "r²SCAN+rVV10": 203.0, "PBE0-D4": 153.7, "range": "49.3 kJ/mol, 27% of their mean size"}, "entropy_at_298_K_and_1_bar_J_per_mol_K": 314, "zero_point_change_kJ_per_mol": -2.3}, {"change": "1/2 Hf2(thd)2(OiPr)6, crystal → HfC20H40O5 (the monomer), gas", "static_energy_kJ_per_mol": {"rev-vdW-DF2": 204.6, "r²SCAN-D4": 187.1, "r²SCAN+rVV10": 215.2, "PBE0-D4": 170.9, "range": "44.3 kJ/mol, 23% of their mean size"}, "enthalpy_at_298_K_kJ_per_mol": {"rev-vdW-DF2": 200.9, "r²SCAN-D4": 183.4, "r²SCAN+rVV10": 211.5, "PBE0-D4": 167.2, "range": "44.3 kJ/mol, 23% of their mean size"}, "entropy_at_298_K_and_1_bar_J_per_mol_K": 326, "zero_point_change_kJ_per_mol": -4.8}], "vapour_pressure_over_the_crystal": {"°C": [25, 200, 250, 300], "log10_Pa": {"rev-vdW-DF2": [0.0], "r²SCAN-D4": [-7.6, 3.1, 4.8, 6.2], "r²SCAN+rVV10": [-14.1, -0.9, 1.2, 3.0], "PBE0-D4": [-5.5, 4.4, 6.0, 7.4]}, "K_at_which_it_is_133_Pa_(1_Torr)": {"rev-vdW-DF2": 524, "r²SCAN-D4": 450, "r²SCAN+rVV10": 547, "PBE0-D4": 416, "range": "131 K, 27% of their mean size"}, "share_of_the_molecules_there": {"Hf2(thd)2(OiPr)6": {"rev-vdW-DF2": 0.39, "r²SCAN-D4": 0.96, "r²SCAN+rVV10": 0.61, "PBE0-D4": 0.92}, "HfC20H40O5 (the monomer)": {"rev-vdW-DF2": 0.61, "r²SCAN-D4": 0.037, "r²SCAN+rVV10": 0.39, "PBE0-D4": 0.079}}}, "parts_of_the_first_static_energy_kJ_per_mol": {"parting_the_rigid_molecules_in_rev-vdW-DF2": 209.0, "their_relaxing_in_the_gas_in_rev-vdW-DF2": -10.7, "the_D4_term_of_r²SCAN-D4": 125.4, "the_D4_term_of_PBE0-D4": 190.5}, "in_rev-vdW-DF2": {"mean_bonds_Å": {"measured": {"Hf–O": 2.078, "Hf to Hf (bridged, and perhaps no bond)": 3.475}, "relaxed_crystal": {"Hf–O": 2.083, "Hf to Hf (bridged, and perhaps no bond)": 3.45}, "gas": {"Hf–O": 2.084, "Hf to Hf (bridged, and perhaps no bond)": 3.454}}, "crystal": {"density_g_per_cm3": 1.53, "short_contacts_between_molecules_Å": {"H···H": 2.23, "C···H": 2.91, "C···C": 3.57}, "lowest_optical_modes_at_Γ_cm-1": "33 34 40 42 45 46 48 50 53 55 56 56", "space_group": "P-1", "hall_symbol": "-P 1", "cell_Å_and_degrees": [10.291, 11.126, 11.774, 68.744, 73.547, 71.573], "fractional_sites": "Hf 0.9806 0.3818 0.1431; O 0.8306 0.2648 0.2087; O 0.7902 0.5197 0.1963; O 0.0177 0.3471 0.3063; O 0.1158 0.2262 0.1037; O 0.9183 0.4636 0.9615; C 0.6174 0.3964 0.2881; C 0.7012 0.2784 0.2639; C 0.6643 0.5140 0.2494; C 0.9342 0.2062 0.5059; C 0.1093 0.3360 0.4776; C 0.1924 0.0098 0.0746; C 0.2750 0.0627 0.2310; C 0.9244 0.3401 0.8260; C 0.7076 0.5142 0.8819; C 0.6501 0.1343 0.1723; C 0.4944 0.1708 0.3694; C 0.7404 0.0348 0.3715; C 0.4212 0.6336 0.3414; C 0.5507 0.7365 0.1291; C 0.6350 0.7087 0.3198; C 0.9835 0.3341 0.4346; C 0.1550 0.0886 0.1664; C 0.8340 0.4068 0.9239; C 0.6443 0.1561 0.2961; C 0.5657 0.6463 0.2623; H 0.5095 0.3991 0.3342; H 0.8405 0.2093 0.4763; H 0.9090 0.1921 0.6067; H 0.0167 0.1201 0.4878; H 0.1428 0.4292 0.4260; H 0.1970 0.2526 0.4613; H 0.0848 0.3263 0.5774; H 0.1031 0.0308 0.0305; H 0.2811 0.0379 0.0011; H 0.2216 0.9021 0.1210; H 0.2445 0.1251 0.2929; H 0.3677 0.0877 0.1615; H 0.3031 0.9576 0.2867; H 0.8626 0.2936 0.7988; H 0.9661 0.4135 0.7430; H 0.0125 0.2625 0.8632; H 0.6492 0.5608 0.9555; H 0.7403 0.5918 0.7977; H 0.6366 0.4715 0.8615; H 0.7577 0.1197 0.1192; H 0.5831 0.2196 0.1149; H 0.6127 0.0452 0.1911; H 0.4851 0.1883 0.4580; H 0.4612 0.0788 0.3908; H 0.4210 0.2525 0.3160; H 0.7365 0.0445 0.4625; H 0.8492 0.0229 0.3212; H 0.7068 0.9443 0.3878; H 0.4269 0.5698 0.4375; H 0.3647 0.5942 0.3016; H 0.3576 0.7325 0.3465; H 0.4952 0.6978 0.0874; H 0.6538 0.7429 0.0695; H 0.4894 0.8371 0.1313; H 0.6509 0.6453 0.4140; H 0.5673 0.8060 0.3265; H 0.7369 0.7232 0.2624; H 0.8963 0.4198 0.4498; H 0.0645 0.0594 0.2385; H 0.7980 0.3301 0.0070"}, "gas": {"Hf2(thd)2(OiPr)6": {"search": "The learned potential OrbMol-v2 relaxed 56 shaken starts, with any groups turned, and no other isomer tried. DFT relaxed the shape that it has in the crystal's start, and the potential's lowest. The second ended lower, by 1.3 kJ/mol.", "ligand_atoms_at_bonding_distance": "Hf has 6 O (×2)", "dipole_D": 0.66, "symmetry_within_0.3_Å": {"symmetry_number": 1, "is_chiral": true}, "lowest_modes_cm-1": "18 20 23 25 26 30 30 33 36 39 41 42", "structure_Å": "Hf 0.967 -0.663 -1.195; Hf -1.054 0.748 1.224; O 2.598 0.257 -2.242; O -0.039 0.674 -2.585; O -2.572 -0.291 2.284; O 0.104 -0.550 2.547; O 0.777 -2.097 -2.480; O 2.344 -1.496 -0.067; O -0.837 2.157 2.532; O -2.384 1.548 0.060; O 0.741 1.044 0.151; O -0.815 -0.977 -0.129; C 1.654 1.626 -3.932; C -1.496 -1.791 3.768; C 2.731 1.018 -3.277; C 0.312 1.463 -3.528; C -2.625 -1.182 3.225; C -0.170 -1.454 3.400; C 0.385 -2.070 -4.853; C 1.984 -3.714 -3.775; C 4.724 -1.475 0.325; C 3.415 -3.640 0.173; C -0.324 1.924 4.874; C -1.972 3.651 4.023; C -3.624 3.606 0.051; C -4.787 1.358 0.072; C 2.492 1.803 1.671; C 1.233 3.429 0.171; C -2.520 -1.701 -1.720; C -1.369 -3.344 -0.149; C 4.935 1.897 -2.556; C 4.313 2.106 -4.977; C 4.791 -0.157 -4.007; C -0.420 2.982 -5.463; C -1.211 3.340 -3.102; C -2.022 1.357 -4.423; C -4.854 -2.004 2.490; C -4.083 -2.575 4.806; C -4.658 -0.200 4.239; C 2.330 -1.571 3.601; C 0.896 -2.185 5.570; C 0.951 -3.666 3.525; C 0.689 -2.919 -3.619; C 3.548 -2.202 -0.324; C -0.688 2.875 3.735; C -3.570 2.149 -0.405; C 1.799 2.024 0.334; C -1.891 -1.927 -0.351; C 4.182 1.232 -3.725; C -0.821 2.283 -4.159; C -4.043 -1.511 3.704; C 1.006 -2.209 4.034; H 1.863 2.277 -4.773; H -1.633 -2.555 4.528; H -0.553 -1.512 -4.714; H 0.290 -2.700 -5.751; H 1.196 -1.340 -5.016; H 2.183 -4.306 -2.869; H 2.830 -3.024 -3.930; H 1.926 -4.399 -4.635; H 4.776 -0.438 -0.038; H 4.604 -1.453 1.420; H 5.677 -1.977 0.089; H 2.537 -4.120 -0.286; H 3.287 -3.655 1.267; H 4.310 -4.230 -0.082; H 0.604 1.380 4.641; H -0.180 2.477 5.816; H -1.129 1.185 5.019; H -2.210 4.322 3.184; H -2.811 2.948 4.154; H -1.872 4.255 4.938; H -2.727 4.147 -0.287; H -3.659 3.651 1.151; H -4.515 4.114 -0.353; H -4.720 0.310 -0.262; H -4.835 1.367 1.172; H -5.717 1.792 -0.327; H 3.347 2.492 1.771; H 1.795 1.984 2.504; H 2.860 0.770 1.739; H 2.040 4.175 0.247; H 0.751 3.536 -0.813; H 0.485 3.637 0.952; H -1.795 -1.907 -2.522; H -2.855 -0.657 -1.810; H -3.391 -2.363 -1.851; H -2.189 -4.073 -0.259; H -0.942 -3.453 0.860; H -0.587 -3.577 -0.889; H 4.872 1.279 -1.650; H 4.515 2.891 -2.331; H 5.997 2.026 -2.820; H 3.785 1.668 -5.839; H 5.376 2.198 -5.247; H 3.924 3.123 -4.809; H 4.269 -0.654 -4.841; H 4.720 -0.801 -3.120; H 5.852 -0.050 -4.282; H -0.078 2.261 -6.223; H 0.373 3.728 -5.305; H -1.293 3.514 -5.873; H -0.388 4.056 -2.942; H -1.446 2.857 -2.142; H -2.093 3.904 -3.445; H -1.775 0.598 -5.184; H -2.872 1.950 -4.795; H -2.325 0.839 -3.504; H -4.857 -1.251 1.690; H -4.432 -2.941 2.089; H -5.895 -2.201 2.791; H -3.531 -2.255 5.704; H -5.128 -2.754 5.102; H -3.666 -3.535 4.461; H -4.101 0.165 5.117; H -4.639 0.582 3.467; H -5.703 -0.373 4.542; H 2.411 -1.541 2.505; H 2.414 -0.538 3.973; H 3.170 -2.155 4.011; H 0.872 -1.151 5.949; H -0.002 -2.705 5.935; H 1.775 -2.688 6.006; H 1.025 -3.698 2.427; H 1.799 -4.235 3.943; H 0.019 -4.169 3.826; H -0.149 -3.633 -3.466; H 3.721 -2.229 -1.422; H 0.142 3.602 3.600; H -3.554 2.126 -1.516; H 2.533 1.842 -0.471; H -2.655 -1.719 0.418"}, "HfC20H40O5 (the monomer)": {"search": "The learned potential OrbMol-v2 relaxed 56 shaken starts, with its groups turned and its ligands swung about the metal. DFT relaxed the shape that it has in the crystal's start, and the potential's lowest. They ended within 0.3 kJ/mol.", "net_unpaired_electrons": 0, "ligand_atoms_at_bonding_distance": "Hf has 5 O", "dipole_D": 3.02, "symmetry_within_0.3_Å": {"symmetry_number": 1, "is_chiral": true}, "lowest_modes_cm-1": "8 12 22 24 26 30 34 36 37 45 45 51", "structure_Å": "Hf -0.431 -0.438 -0.254; O 0.663 0.984 -1.420; O 0.828 0.518 1.186; O -1.107 -1.369 1.315; O -2.089 0.283 -0.942; O 0.261 -1.922 -1.283; C 2.095 2.162 0.040; C 1.551 1.890 -1.230; C 1.716 1.459 1.189; C -2.219 -0.698 3.340; C -1.340 -3.049 3.015; C -4.089 -1.068 -0.910; C -4.044 1.277 0.046; C 1.330 -3.919 -0.470; C -1.021 -3.964 -1.411; C 2.523 1.621 -3.492; C 3.037 3.726 -2.221; C 0.707 3.316 -3.068; C 3.358 2.880 2.547; C 3.022 0.441 3.031; C 1.187 2.094 3.530; C -1.132 -1.567 2.712; C -3.501 0.336 -1.027; C 0.361 -3.322 -1.487; C 1.974 2.654 -2.487; C 2.335 1.740 2.561; H 2.844 2.940 0.128; H -2.048 0.363 3.101; H -2.233 -0.811 4.436; H -3.208 -0.986 2.946; H -0.545 -3.653 2.554; H -2.308 -3.384 2.608; H -1.334 -3.234 4.101; H -3.689 -1.719 -1.701; H -3.823 -1.505 0.066; H -5.187 -1.045 -1.000; H -3.585 2.272 -0.051; H -3.809 0.880 1.047; H -5.136 1.385 -0.041; H 1.468 -4.998 -0.642; H 0.939 -3.773 0.549; H 2.311 -3.426 -0.541; H -1.694 -3.514 -2.157; H -1.454 -3.805 -0.409; H -0.964 -5.047 -1.603; H 1.776 0.842 -3.697; H 3.433 1.136 -3.102; H 2.781 2.125 -4.437; H 2.677 4.494 -1.519; H 3.288 4.231 -3.166; H 3.965 3.291 -1.819; H 0.956 3.828 -4.011; H 0.297 4.063 -2.370; H -0.068 2.563 -3.266; H 2.906 3.832 2.225; H 4.211 2.657 1.887; H 3.754 3.026 3.564; H 3.848 0.165 2.356; H 2.305 -0.391 3.060; H 3.437 0.585 4.041; H 0.675 3.018 3.215; H 1.593 2.255 4.541; H 0.447 1.284 3.572; H -0.149 -1.253 3.125; H -3.758 0.750 -2.024; H 0.772 -3.476 -2.505"}}}, "doubts": ["Some of these results are doubtful; see the notes after them."], "notes_on_the_results": {"doubts": ["Free HfC20H40O5 (the monomer) has 2 modes under 15 cm⁻¹ in size. Unless it's only a group's turning, such a mode swings too far in the harmonic model, and each may overstate the pressure two to four times."]}, "run_times": ["r²SCAN single point on a molecule, to choose its spin, in VASP (132 atoms): 305 s on 32 vCPUs (Intel Xeon).", "rev-vdW-DF2 relaxation of a crystal and its cell in VASP (132 atoms): 645 s on 16 vCPUs (AMD EPYC).", "rev-vdW-DF2 force constants of a crystal by finite differences in VASP, 2 runs (132 atoms): 5,442 to 6,935 s each on 16 vCPUs (AMD EPYC).", "phonons and free energies from the force constants, in Phonopy (132 atoms): 3 s on 4 vCPUs (AMD EPYC).", "single points on a crystal, up to r²SCAN+rVV10, in VASP (132 atoms): 1,387 s on 16 vCPUs (AMD EPYC).", "single points on a crystal, up to PBE0, in VASP (132 atoms): 5,503 s on 32 vCPUs (AMD EPYC).", "rev-vdW-DF2 single point on a molecule in its crystal's shape, in VASP (132 atoms): 364 s on 32 vCPUs (AMD EPYC).", "a search of a molecule's shapes, with the learned potential OrbMol-v2, 3 runs (66 to 132 atoms): 311 to 1,379 s each on 8 vCPUs (AMD EPYC, Intel Xeon).", "rev-vdW-DF2 relaxation of a molecule in VASP, 2 runs (132 atoms): 3,926 to 6,094 s each on 32 vCPUs (AMD EPYC).", "rev-vdW-DF2 force constants of a molecule by finite differences in VASP, 132 runs (132 atoms): 1,558 to 10,854 s each on 32 vCPUs (AMD EPYC, Intel Xeon).", "single points on a molecule, up to r²SCAN+rVV10, in VASP (132 atoms): 1,145 s on 32 vCPUs (AMD EPYC).", "single points on a molecule, up to PBE0, in VASP (132 atoms): 4,861 s on 32 vCPUs (AMD EPYC).", "r²SCAN single point on a molecule, to choose its spin, in VASP (66 atoms): 97 s on 16 vCPUs (AMD EPYC).", "rev-vdW-DF2 relaxation of a molecule in VASP, 2 runs (66 atoms): 1,046 to 5,803 s each on 16 vCPUs (Intel Xeon).", "rev-vdW-DF2 force constants of a molecule by finite differences in VASP, 14 runs (66 atoms): 2,575 to 4,335 s each on 16 vCPUs (AMD EPYC, Intel Xeon).", "single points on a molecule, up to r²SCAN+rVV10, in VASP (66 atoms): 952 s on 16 vCPUs (AMD EPYC).", "single points on a molecule, up to PBE0, in VASP (66 atoms): 1,112 s on 16 vCPUs (AMD EPYC)."]}